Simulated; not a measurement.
{"formula": "NaGdPdO3", "space_group": "C2/m", "property": "relaxed structure and formation energy", "method": {"name": "r²SCAN", "program": "dft", "known_error": "On oxides and halides in our tests, it missed measured formation enthalpies by 0.07 eV per atom and volumes by 1% on average. Its competing phases and elements may have used any of our builds. Put on one zero, their energies agreed within 0.13 meV per atom in nine of ten, but about one magnetic run in fifty ended in another state."}, "notes": ["A learned potential took the relaxation's first steps, and DFT finished it. No distortion of lower symmetry was looked for, except any that an order of spins or orbitals brings, so the crystal may be unstable against one.", "The hull is built from a list of measured and predicted phases of these elements, in the same method. Most of those were relaxed by a learned potential and then loosely by DFT, which in a few left the potential's cell as it was.", "In our tests the cohesive energies of 22 transition metals missed by 0.4 eV per atom on average, and a compound carries its elements' errors in proportion.", "A label such as O1 counts that element's sites, in the structure's order.", "Our list of phases has no other structure of this formula, so none was compared.", "r²SCAN can choose the wrong magnetic order, or give one to a crystal that really has none."], "values": {"formation_energy_eV_per_atom": -2.14, "energy_above_hull_meV_per_atom": 57, "cohesive_energy_eV_per_atom": 5.09, "band_gap_eV": 0.93, "gap_is_direct": false, "least_direct_gap_eV": 1.24, "density_g_per_cm3": 6.93, "volume_Å3_per_atom": 13.36, "magnetic_order": "antiferromagnetic", "kind_of_order_is_decided_in_this_method": true, "net_moment_μB_per_formula_unit": 0.0, "dimensions_of_bonding": 3, "is_polar": false, "nearest_neighbours_Å": {"Pd–O": 1.96, "Gd–O": 2.24, "Na–O": 2.34}, "neighbours": {"Na": "7 O (1 at 2.34 and 6 at 2.65 to 2.69 Å)", "Gd": "7 O at 2.24 to 2.55 Å", "Pd": "4 O (2 at 1.96, 1 at 2.04 and 1 at 2.06 Å) [PdO₄ square]", "O1": "2 Pd at 1.96 Å (163° apart), 2 Gd at 2.34 and 2.37 Å and 2 Na at 2.65 and 2.69 Å", "O2": "1 Pd at 2.06 Å, 3 Gd (1 at 2.24 and 2 at 2.55 Å) and 2 Na at 2.65 Å", "O3": "1 Pd at 2.04 Å, 3 Na (1 at 2.34 and 2 at 2.66 Å) and 2 Gd at 2.41 Å"}, "shortest_distances_of_other_pairs_Å": {"Na–Pd": 3.13, "Gd–Pd": 3.19, "Pd–Pd": 3.21, "Na–Gd": 3.25, "Na–Na": 3.54, "Gd–Gd": 3.64}, "lowest_mixture_of_other_formulas": [{"formula": "NaGdO2", "space_group": "I4_1/amd", "share_of_atoms": 0.556, "formation_energy_eV_per_atom": -2.952, "structure_is_from": "the Materials Project"}, {"formula": "NaGdPd6O8", "space_group": "Pm-3", "share_of_atoms": 0.444, "formation_energy_eV_per_atom": -1.253, "structure_is_by_analogy": true}], "energy_above_that_mixture_meV_per_atom": 57}, "structure": {"cell": {"a": 12.859, "b": 3.879, "c": 6.671, "beta": 105.58}, "sites": [["Na", "4i", 0.1514, 0, 0.0739], ["Gd", "4i", 0.1503, 0, 0.5866], ["Pd", "4i", 0.4965, 0, 0.758], ["O", "4i", 0.0049, 0, 0.2869], ["O", "4i", 0.3306, 0, 0.6483], ["O", "4i", 0.3402, 0, 0.1951]], "relaxed_in": "r²SCAN", "before_relaxation": {"source": "a guess, made by putting other elements into a structure that a learned potential had relaxed, and scaling its cell", "space_group": "C2/m", "cell": {"a": 13.03, "b": 3.899, "c": 6.771, "beta": 105.9}, "sites": [["Na", "4i", 0.1491, 0, 0.0753], ["Gd", "4i", 0.1504, 0, 0.5939], ["Pd", "4i", 0.4956, 0, 0.7603], ["O", "4i", 0.0074, 0, 0.2823], ["O", "4i", 0.3333, 0, 0.6529], ["O", "4i", 0.343, 0, 0.1845]]}}, "notes_on_the_results": {"notes": ["Through its 7 O, Na shares faces with 2 Gd, edges with 5 Na, 2 Gd and 4 Pd, and corners with 6 Gd and 1 Pd. Through its 7 O, Gd shares faces with 2 Na, edges with 2 Na, 5 Gd and 4 Pd, and corners with 6 Na and 1 Pd. Through its 4 O, Pd shares edges with 4 Na and 4 Gd, and corners with 1 Na, 1 Gd and 2 Pd (Pd–O–Pd 163°).", "The formation energy is relative to bcc Na, ferromagnetic hcp Gd, fcc Pd (ferromagnetic in r²SCAN, unlike the real metal; the moments lower that metal by about 10 meV per Pd atom) and O₂ molecules.", "The band gap is indirect, from a point near k = (0.81, 0.31, −0.01) to the zone-boundary point k = (1, 0, 0). The least direct gap lies at the zone-boundary point k = (1, 0, 0). Here k is in the reciprocal axes of the conventional cell.", "At its size, the gap in r²SCAN is typically 20 to 40% too narrow, by our tests, and can be under half the real one."]}, "run_times": {"relaxation_and_ground_state": ["The learned potential PET-OMat, first guess at the structure, which DFT may not use (12 atoms): 13 s on 4 vCPUs (Intel Xeon).", "r²SCAN single point, 4 runs (12 atoms, spin-polarised): from 23 s (72 k-points) to 36 s (80 k-points, light settings) on 4 vCPUs (Intel Xeon), summing to 1.9 min.", "r²SCAN single point, 13 runs (spin-polarised): from 11 s (24 atoms, 40 k-points, light settings) to 27 s (12 atoms, 240 k-points) on 16 vCPUs (Intel Xeon), summing to 3.8 min.", "r²SCAN relaxation (12 atoms, 135 k-points, spin-polarised, 7 steps): 17 s on 16 vCPUs (Intel Xeon).", "r²SCAN single point with band energies, 2 runs (12 atoms, 240 k-points, spin-polarised): 25 s (bands at 20 k-points) and 94 s (bands at 239 k-points) on 16 vCPUs (Intel Xeon).", "Together these used 1.8 vCPU-hours."]}}